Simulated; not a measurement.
{"formula": "BaAuZnSn2", "space_group": "I-4m2", "property": "Bader charges", "method": {"name": "r²SCAN, with Bader's analysis of the density", "program": "our DFT code", "known_error": "In our tests on over 100 crystals, our DFT code's and VASP's mean charges of an element differed by 0.01 e in the median, and by about 0.3 e at most, in perchlorates, where our DFT code's match a calculation with all the electrons."}, "notes": ["A Bader charge is not an oxidation state: in a salt it's usually smaller, and in an alloy it also counts how the atoms share the space.", "Our own script averages the atoms' charges, and gives any maximum of the density on a bond between two like atoms of a non-metal or metalloid to those atoms.", "Electrons between the atoms, as in an electride, count as an atom's unless the density has a maximum there.", "The values leave out spin–orbit coupling."], "values": {"mean_charges_e": {"Ba": 1.29, "Au": -0.92, "Zn": 0.01, "Sn": -0.19}, "mean_basin_volumes_Å3": {"Ba": 27.8, "Au": 28.0, "Zn": 19.4, "Sn": 28.1}}, "structure": {"cell": {"a": 4.813, "c": 11.347}, "sites": [["Ba", "2a", 0, 0, 0], ["Au", "2c", 0, 0.5, 0.25], ["Zn", "2d", 0, 0.5, 0.75], ["Sn", "4e", 0, 0, 0.3713]], "relaxed_in": "r²SCAN", "starting_structure": "a calculated one from the Alexandria database"}, "ground_state": {"method": "r²SCAN", "program": "our DFT code", "energy_above_hull_meV_per_atom": 28, "magnetic_order": "none"}, "run_times": {"this_property": ["Our DFT code, r²SCAN single point with Bader charges (5 atoms, 600 k-points): 22 s on 4 vCPUs (AMD EPYC)."]}}